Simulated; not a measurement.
{"formula": "Sc6Pd5Sn", "space_group": "Cmmm", "property": "Bader charges", "method": {"name": "r²SCAN, with Bader's analysis of the density", "program": "our DFT code", "known_error": "In our tests on over 100 crystals, our DFT code's and VASP's mean charges of an element differed by 0.01 e in the median, and by about 0.3 e at most, in perchlorates, where our DFT code's match a calculation with all the electrons."}, "notes": ["Sites are numbered by element in the order of the structure's list, and are given only where an element's atoms differ by 0.05 e or more.", "A Bader charge is not an oxidation state: in a salt it's usually smaller, and in an alloy it also counts how the atoms share the space.", "Our own script averages the atoms' charges, and gives any maximum of the density on a bond between two like atoms of a non-metal or metalloid to those atoms.", "Electrons between the atoms, as in an electride, count as an atom's unless the density has a maximum there.", "The values leave out spin–orbit coupling."], "values": {"mean_charges_e": {"Sc": 1.58, "Pd": -1.64, "Sn": -1.27}, "charges_of_unlike_sites_e": {"Pd1": -1.6, "Pd2": -1.69, "Pd3": -1.61}, "mean_basin_volumes_Å3": {"Sc": 11.2, "Pd": 25.7, "Sn": 28.1}}, "structure": {"cell": {"a": 4.726, "b": 14.188, "c": 6.675}, "sites": [["Sc", "4k", 0, 0, 0.2347], ["Sc", "8n", 0, 0.3272, 0.2456], ["Pd", "2b", 0.5, 0, 0], ["Pd", "4i", 0, 0.166, 0], ["Pd", "4j", 0, 0.1577, 0.5], ["Sn", "2c", 0.5, 0, 0.5]], "relaxed_in": "r²SCAN", "starting_structure": "a calculated one from the Alexandria database"}, "ground_state": {"method": "r²SCAN", "program": "our DFT code", "energy_above_hull_meV_per_atom": 35, "magnetic_order": "none"}, "run_times": {"this_property": ["Our DFT code, r²SCAN single point with Bader charges (12 atoms, 384 k-points): 45 s on 4 vCPUs (AMD EPYC)."]}}